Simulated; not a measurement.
{"formula": "Pt3Ag", "space_group": "Pm-3m", "property": "optical response and colour of a metal", "method": {"name": "r²SCAN", "program": "dft", "known_error": "In our tests on 21 metals, its reflectance near 633 nm missed the measured one by 4 percentage points in the median, but by 19 to 28 in copper, TiN and AuAl₂, and in an earlier test by 38 in VN."}, "notes": ["The spectrum is that of independent particles, without local fields or spin–orbit coupling. The free electrons' damping isn't calculated, but taken as 0.1 eV. The transitions between bands are smeared by 0.1 eV, and their lifetimes, which would smooth peaks and dips, are left out.", "A reflectance is a flat surface's at normal incidence, and the colour is that of its mirror reflection in daylight. They and ε are means over polarisations. The film is free-standing and has that mean ε, and the sunlight is AM1.5G. The sphere is far smaller than the wavelength, and a value for a range is a mean over photon energy.", "r²SCAN puts the filled d bands of Ag too high, so any transitions from them begin too low, in a true metal by some tenths of an eV.", "The lowest plasmon is taken as the first energy at which ε₁ rises through zero with an ε₂ under 2, or under 5 if that zero is sharp.", "The remaining notes are on the crystal's structure and ground state.", "A real form can lie above another if it is made at high pressure or temperature. DFT can also misrank two forms, as r²SCAN puts rutile above anatase, and hcp Co above bcc."], "caution": "The crystal's structure or ground state is in some doubt; see the notes after the results.", "structure": {"cell": {"a": 3.968}, "sites": [["Pt", "3c", 0, 0.5, 0.5], ["Ag", "1a", 0, 0, 0]], "relaxed_in": "r²SCAN", "starting_structure": "a calculated one from the Materials Project"}, "values": {"unscreened_plasma_energy_of_free_electrons_eV": 6.56, "lowest_plasmon_eV": null, "interband_onset_eV": null, "reflectance_percent": {"450 nm": 69, "550 nm": 70, "633 nm": 75, "650 nm": 75}, "permittivity_at_633_nm": {"ε1": -19, "ε2": 19}, "interband_ε2": {"0.5 eV": 99, "0.75 eV": 100, "1 eV": 45, "1.25 eV": 35, "1.5 eV": 25, "2 eV": 17, "3 eV": 9.5, "5 eV": 4.1}, "plasmonic_quality_−ε1/ε2_at_633_nm": 1.0, "colour_CIELAB": {"L*": 87, "a*": 2, "b*": 2, "C*": 2}, "sunlight_absorbed_by_an_opaque_piece_percent": 23, "daylight_through_a_10_nm_film_percent": 21, "absorption_of_a_small_sphere_in_water_um2_per_um3": {"400 to 700 nm": 14, "700 to 1350 nm": 2.3}, "mean_interband_ε2_from_800_to_2500_nm": 58}, "ground_state": {"method": "r²SCAN", "program": "dft", "energy_above_hull_meV_per_atom": 44, "magnetic_order": "none"}, "notes_on_the_results": {"notes": ["The mean ε₁ first rises through zero at 6.59 eV, but with an ε₂ of 3.9 that is too damped to count as a plasmon. With such a loss a zero counts only if its width is under a fifth of its energy, and this one's is more than that energy. The mean ε has no plasmon up to 24 eV.", "The mean ε₂ of the transitions between bands is already over 1 at 0.3 eV, the lowest energy that is looked at, so no onset is given.", "The absorption of a small sphere of it in water has no strong, clear peak between 0.5 and 5 eV, but rises to 118 μm² per μm³ by 5 eV. The sphere's plasmon needs ε₁ near −3.5 and a small ε₂.", "The remaining notes are on the crystal's structure and ground state.", "Another structure of this formula, one from Alexandria in space group R-3m, lies 16 meV per atom below the crystal."]}, "run_times": {"this_property": ["r²SCAN single point with independent-particle optics (4 atoms, 11×11×11 k-mesh, 35 empty bands): 2.4 min on 4 vCPUs (AMD EPYC)."]}}